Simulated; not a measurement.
{"formula": "Ti2VO5(OH)", "space_group": "P2_1/c", "property": "Bader charges", "method": {"name": "r²SCAN+U (U = 1.4 eV on Ti and 1 eV on V), with Bader's analysis of the density", "program": "our DFT code", "known_error": "In our tests on over 100 crystals, our DFT code's and VASP's mean charges of an element differed by 0.01 e in the median, and by about 0.3 e at most, in perchlorates, where our DFT code's match a calculation with all the electrons."}, "notes": ["Sites are numbered by element in the order of the structure's list, and are given only where an element's atoms differ by 0.05 e or more.", "A Bader charge is not an oxidation state: in a salt it's usually smaller, and in an alloy it also counts how the atoms share the space.", "Our own script averages the atoms' charges, and gives any maximum of the density on a bond between two like atoms of a non-metal or metalloid to those atoms.", "The remaining notes are on the crystal's structure and ground state.", "In our tests on oxides, the gap in r²SCAN with a U missed measured ones by 0.5 eV on average, and was about as often too wide as too narrow.", "r²SCAN+U can choose the wrong magnetic order, or give one to a crystal that really has none."], "caution": "The crystal's structure or ground state is in some doubt; see the notes after the results.", "structure": {"cell": {"a": 8.542, "b": 4.557, "c": 10.029, "beta": 92.74}, "sites": [["Ti", "4e", 0.0934, 0.0014, 0.3768], ["Ti", "4e", 0.2265, 0.0219, 0.1177], ["V", "4e", 0.4094, 0.5109, 0.3502], ["O", "4e", 0.074, 0.2213, 0.2043], ["O", "4e", 0.0886, 0.7126, 0.0408], ["O", "4e", 0.2421, 0.215, 0.9482], ["O", "4e", 0.2449, 0.7033, 0.7838], ["O", "4e", 0.4106, 0.2564, 0.1956], ["O", "4e", 0.4146, 0.7156, 0.5426], ["H", "4e", 0.4046, 0.5748, 0.0598]], "relaxed_in": "r²SCAN+U (U = 1.4 eV on Ti and 1 eV on V)", "starting_structure": "a calculated one from the Materials Project"}, "values": {"mean_charges_e": {"Ti": 2.4, "V": 2.0, "O": -1.24, "H": 0.63}, "charges_of_unlike_sites_e": {"O1": -1.2, "O2": -1.24, "O3": -1.24, "O4": -1.2, "O5": -1.25, "O6": -1.3}, "mean_basin_volumes_Å3": {"Ti": 6.8, "V": 8.0, "O": 12.4, "H": 1.6}}, "ground_state": {"method": "r²SCAN+U", "program": "our DFT code", "energy_above_hull_meV_per_atom": 12, "magnetic_order": "ferromagnetic", "kind_of_order_is_decided_in_this_method": false}, "notes_on_the_results": {"notes": ["The remaining notes are on the crystal's structure and ground state.", "The magnetic order is undecided, since the lowest states are too close to rank with confidence."]}, "run_times": {"this_property": ["Our DFT code, r²SCAN+U single point with Bader charges (40 atoms, 120 k-points, spin-polarised): 1.7 min on 16 vCPUs (AMD EPYC)."]}}